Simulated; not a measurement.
{"formula": "Co3Al2Si3O12", "space_group": "Ia-3d", "property": "relaxed structure and ground state", "method": {"name": "rev-vdW-DF2", "program": "VASP 6.6.1", "in_general": "The crystal is relaxed with density functional theory in VASP, a plane-wave PAW code, using rev-vdW-DF2, a nonlocal van der Waals functional, with spin. DFT starts from a learned potential's guess (PET-MAD or PET-OMat) where that lies near the starting structure, and from the starting structure too where the guess goes far. A few collinear magnetic orders are tried wherever a moment survives, and the relaxation keeps the starting symmetry unless such an order lowers it. All this is at 0 K, for perfectly ordered crystals, without zero-point energy, spin–orbit coupling or a Hubbard U. VASP gives the energies, forces and stresses, and our own optimiser moves the atoms and the cell, with the stress corrected for the finite cutoff.", "caveats": ["This functional's exchange is a GGA's, which makes a magnetic insulator's gap far too narrow, or closes it. In our test rev-vdW-DF2 gave NiCl₂ 1.0 eV, where HSE06 gave 4.2."]}, "notes": ["This functional's exchange is a GGA's, which makes a magnetic insulator's gap far too narrow, or closes it. In our test rev-vdW-DF2 gave NiCl₂ 1.0 eV, where HSE06 gave 4.2."], "values": {"volume_Å3_per_atom": 9.47, "density_g_per_cm3": 4.44, "formation_energy_eV_per_atom": -2.288, "band_gap_eV": 0.95, "least_direct_gap_eV": 0.95, "magnetic_order": "antiferromagnetic", "net_spin_moment_μB_per_formula_unit": 0.0, "largest_atomic_spin_moment_μB": 2.54}, "structure": {"cell": {"a": 11.487}, "sites": [["Co", "24c", 0.125, 0, 0.25], ["Al", "16a", 0, 0, 0], ["Si", "24d", 0.375, 0, 0.25], ["O", "96h", 0.0336, 0.0527, 0.6527]], "relaxed_in": "rev-vdW-DF2", "starting_structure": "a measured one from the Crystallography Open Database", "before_relaxation": {"space_group": "Ia-3d", "cell": {"a": 11.46}, "sites": [["Co", "24c", 0.125, 0, 0.25], ["Al", "16a", 0, 0, 0], ["Si", "24d", 0.375, 0, 0.25], ["O", "96h", 0.0336, 0.0512, 0.6529]]}}, "measured": ["Measured at an unlisted temperature: a = 11.460 Å (Ross et al., American Mineralogist 81, 61, 1996; COD 9001715). The relaxed volume is 0.7% larger. In the measured cell, the relaxed fractional coordinates put every atom within 0.02 Å of its measured place."], "notes_on_the_results": {"notes": ["Relaxed Co₃Al₂Si₃O₁₂: space group Ia-3d, 80 atoms in the primitive cell, 9.47 Å³ per atom, 4.44 g/cm³", "Neighbours: Co has 8 O (4 at 2.22 and 4 at 2.32 Å). Al has 6 O at 1.90 Å [AlO₆ octahedron]. Si has 4 O at 1.65 Å [SiO₄ tetrahedron, angles 101 to 114°]. O has 1 Si at 1.65 Å, 1 Al at 1.90 Å (Si–O–Al 130°) and 2 Co at 2.22 and 2.32 Å. The shortest Co–Si distance is 2.87 Å, Co–Al 3.21 Å, Al–Si 3.21 Å, Co–Co 3.52 Å and Si–Si 3.52 Å.", "Formation energy: −2.288 eV per atom, from ferromagnetic hcp Co (space group P6_3/mmc), fcc Al (space group Fm-3m), Si (space group Fd-3m) and O₂ molecules.", "Magnetism: antiferromagnetic, with no net moment. Spins are parallel out to 3.52 Å, and opposed in all of the Co–Co pairs at 5.37 Å and in all at 5.74 Å. The moments within atomic spheres, whose radii are about 0.4 of each atom's shortest bond and so grow with it, are Co ±2.54, O ±0.07 μB. A doubled cell would be over our limit of 80 atoms, so spins that are one cell apart were parallel in every start.", "This is the lowest state found from four collinear starts. On the structure relaxed from parallel spins, rougher runs with fewer k-points give the states these energies in meV per Co, by the share of Co–Co pairs that are opposed: this order (none at 3.52 Å and all at 5.37 Å), −5.0; parallel, 0; half at 3.52 Å and half at 5.37 Å, +0.5; no moments, +1812. With the full k-points, and relaxed only where that promised a gain, this state lies 5.0 meV per Co below parallel spins. Relaxing this order promised next to no gain, so its structure is the one to which the parallel start relaxed. In the list, the state at +1812 is a metal.", "Band gap (rev-vdW-DF2): 0.95 eV, direct, at H."]}, "run_times": {"this_calculation": ["The learned potential PET-OMat, first guess at the structure, which DFT may not use (80 atoms): 12 s on 4 vCPUs (Intel Xeon).", "VASP, rev-vdW-DF2 single point, 8 runs (80 atoms): from 4.3 min (3×3×3 k-mesh, light settings) to 18 min (32 k-points, spin-polarised) on 32 vCPUs (AMD EPYC), summing to 81 min.", "The learned potential PET-OMat, finite-difference Hessian to precondition DFT's relaxation (80 atoms): 23 s on 4 vCPUs (AMD EPYC).", "VASP, rev-vdW-DF2 relaxation (80 atoms, 3×3×3 k-mesh, spin-polarised, 3 steps): 26 min on 32 vCPUs (AMD EPYC).", "VASP, rev-vdW-DF2 single point with band energies (80 atoms, 3×3×3 k-mesh, bands at 22 k-points, spin-polarised): 57 min on 32 vCPUs (AMD EPYC).", "Together these used 88 vCPU-hours."]}}